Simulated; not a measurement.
{"formula": "YHf2Fe9", "space_group": "R-3m", "property": "Bader charges", "method": {"name": "r²SCAN, with Bader's analysis of the density", "program": "our DFT code", "known_error": "In our tests on over 100 crystals, our DFT code's and VASP's mean charges of an element differed by 0.01 e in the median, and by about 0.3 e at most, in perchlorates, where our DFT code's match a calculation with all the electrons."}, "notes": ["Sites are numbered by element in the order of the structure's list, and are given only where an element's atoms differ by 0.05 e or more.", "A Bader charge is not an oxidation state: in a salt it's usually smaller, and in an alloy it also counts how the atoms share the space.", "Our own script averages the atoms' charges, and gives any maximum of the density on a bond between two like atoms of a non-metal or metalloid to those atoms.", "Electrons between the atoms, as in an electride, count as an atom's unless the density has a maximum there.", "The values leave out spin–orbit coupling.", "The remaining notes are on the crystal's structure and ground state.", "r²SCAN puts the magnetic metals Cr, Fe and Co too low in energy beside many of their compounds, so one that has been made can seem unstable, most of all where that element is among its competing phases.", "r²SCAN can give a metal moments that are too large, or that the real one lacks, and can choose the wrong order."], "values": {"mean_charges_e": {"Y": 1.63, "Hf": 1.34, "Fe": -0.48}, "charges_of_unlike_sites_e": {"Fe1": -0.59, "Fe2": -0.32, "Fe3": -0.51}, "mean_basin_volumes_Å3": {"Y": 14.3, "Hf": 14.7, "Fe": 14.4}}, "structure": {"cell": {"a": 5.011, "c": 23.943}, "sites": [["Y", "3a", 0, 0, 0], ["Hf", "6c", 0, 0, 0.1432], ["Fe", "3b", 0, 0, 0.5], ["Fe", "6c", 0, 0, 0.333], ["Fe", "18h", 0.1656, 0.8344, 0.2487]], "relaxed_in": "r²SCAN", "starting_structure": "a calculated one from the Alexandria database"}, "ground_state": {"method": "r²SCAN", "program": "our DFT code", "energy_above_hull_meV_per_atom": 1, "magnetic_order": "ferrimagnetic"}, "run_times": {"this_property": ["Our DFT code, r²SCAN single point with Bader charges (12 atoms, 500 k-points, spin-polarised): 35 s on 16 vCPUs (AMD EPYC)."]}}